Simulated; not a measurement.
{"formula": "Cs2CoMnS4", "space_group": "Fddd", "property": "magnetic ordering temperature, exchange couplings and magnons", "method": {"name": "r²SCAN linear response, with a classical Monte Carlo", "program": "The DFT code and UppASD 6.0.2", "known_error": "On insulators it came within a fifth of the measured ordering temperature for 10 of 16 in our first test, but within a quarter for only 3 of 11 in a second, where it gave 0.5 to 5 times the measured one."}, "notes": ["The spins are turned slightly, with all the electrons free to relax, and the energy is mapped on E = −Σ J e·e over pairs of unit vectors, so a positive J favours parallel spins.", "The response is on a k-mesh of 96 points, with 172 empty bands and a smearing of 0.05 eV.", "The Curie–Weiss temperature is much rougher than an ordering temperature, and can have the wrong sign where couplings compete.", "A coupling's neighbours are the number of such pairs that an atom of its first site has, on average.", "With the same couplings, quantum spins S would have mean-field and Curie–Weiss temperatures (S + 1)/S times as large as these classical ones.", "For Cr, Mn, Fe and Ni, r²SCAN's couplings are about 1.1 to 1.7 times too strong (judging by Alaei et al., arXiv:2504.15764). Classical spins order too low, which partly hides that in the temperature.", "The remaining notes are on the crystal's structure and ground state.", "r²SCAN's large moments can open a gap in a chalcogenide or pnictide of Fe, Co or Ni that is really a metal, as FeSe is, though a real gap may also be over twice as wide.", "r²SCAN+rVV10 can choose the wrong magnetic order, or give one to a crystal that really has none."], "caution": "Some of these results are doubtful; see the notes after them.", "values": {"curie_temperature_K": null, "mean_field_temperature_K": 2320, "curie_weiss_temperature_K": -2850, "model_keeps_the_order": true, "magnon_bandwidth_meV": 331, "mean_spins_with_what_they_induce_μB": {"Co": 3.3, "Mn": 3.3}, "chief_couplings": [{"pair": "Co–Mn", "distance_Å": 2.69, "neighbours": 2, "spins": "opposed", "J_meV": -329.9}, {"pair": "Co–Co", "distance_Å": 5.38, "neighbours": 2, "spins": "parallel", "J_meV": -29.8}, {"pair": "Mn–Mn", "distance_Å": 5.38, "neighbours": 2, "spins": "parallel", "J_meV": -40.2}, {"pair": "Mn–Mn", "distance_Å": 8.04, "neighbours": 4, "spins": "parallel", "J_meV": 2.3}]}, "structure": {"origin_choice": 2, "cell": {"a": 5.381, "b": 13.92, "c": 24.098}, "sites": [["Cs", "16g", 0.125, 0.125, 0.4474], ["Co", "8a", 0.125, 0.125, 0.125], ["Mn", "8b", 0.125, 0.125, 0.625], ["S", "32h", 0.1287, 0.2849, 0.9263]], "relaxed_in": "r²SCAN+rVV10", "starting_structure": "a calculated one from the Alexandria database"}, "ground_state": {"method": "r²SCAN+rVV10", "program": "dft", "energy_above_hull_meV_per_atom": 5, "magnetic_order": "ferrimagnetic"}, "notes_on_the_results": {"notes": ["In this calculation it is an insulator, with a gap of 0.13 eV. That is judged on a k-mesh, between whose points so narrow a gap may close. The moment on S (0.15 μB) counts as induced, and not as a spin.", "All of one atom's couplings add up to: Co +605, Mn +597 meV. In such a sum each counts as positive where it favours this order. The model fades them out between 7 and 14 Å, and each sum is of the faded ones, though the chief couplings are given whole. In the model, parallel spins lie 669 meV per spin above this order, with the structure held.", "In the model this order is stable against every small turn, so no spiral, canting or other order lies lower.", "In a classical Monte Carlo (UppASD) it orders at 247 K, against 2320 K in mean field. Its couplings of over a twentieth of the strongest join the spins only into chains. The Monte Carlo's figure then rests on what little holds the order together, and on the shape of the sample that was simulated, so it isn't given as a value. Whether and where the real crystal orders would also depend on quantum fluctuations and on the anisotropy, which is left out.", "The magnons are from linear spin-wave theory without anisotropy, and long waves travel at 130 km/s in the fastest direction and 24 in the slowest. The highest magnons lie above this calculation's gap of about 0.13 eV, though the theory assumes that they lie far below the electrons' own excitations. So their bandwidth may be far too high.", "The remaining notes are on the crystal's structure and ground state.", "The crystal lies 5 meV per atom above another structure of this formula, one from our own calculations in space group Imm2."]}, "run_times": {"this_property": ["r²SCAN single point (16 atoms, 40 k-points, spin-polarised, light settings): 17 s on 4 vCPUs (AMD EPYC).", "r²SCAN single point with exchange couplings (16 atoms, 96 k-points, spin-polarised): 5.5 min on 16 vCPUs (AMD EPYC).", "UppASD, classical Heisenberg Monte Carlo temperature scan with the model's ground state and spin waves (4 spins and 216 couplings per cell, supercells of some thousands of spins): 17 s on 16 vCPUs (Intel Xeon).", "Together these used 94 vCPU-minutes."]}}